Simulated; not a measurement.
{"fragment": "RhCp(CO)2", "formula": "RhC7H5O2", "covered_by": "H*, 8 in the cell, or 5.1 a nm²", "abbreviations": {"Cp": "cyclopentadienyl, C5H5"}, "face": "Rh(111)", "about": "Part of a network of reactions for the thermal atomic layer deposition of Rh on itself. The slab was cut from the crystal at rev-vdW-DF2's lattice (a = 3.811 Å), and is 6.6 Å thick, with its lowest 50% of atoms held. In rev-vdW-DF2's tests of this slab with Cl, CO and an adatom, a finer k-mesh than the energies' moved an energy of adsorption by up to 0.01 eV (0.6%), a wider cell (where the site was the same) by 0.04 eV (2.1%), and more held layers by 0.06 eV (3.0%), where the percentages are of those energies' mean size. The clean slab has no moment in rev-vdW-DF2, but r²SCAN+rVV10 has a magnetic state that is 3 meV an atom lower, which isn't used.", "method": "Plane-wave PAW DFT in our DFT code. rev-vdW-DF2 made the structures and vibrations, from starts that learned potentials proposed, and r²SCAN+rVV10, optB88-vdW and RPBE are single points on those structures. optB88-vdW is close kin to rev-vdW-DF2, so their agreement shows little. RPBE has no dispersion, so it binds large fragments too weakly, to the slab and to each other. A star marks what is adsorbed. Energies are electronic, with no zero-point energy unless they say so. PET-MAD ran with D3 dispersion. The slab is Rh100, with its lowest 50 atoms held, in a cell of 1.57 nm² by 25 Å, with a dipole correction. Its k-mesh is 2×2 shifted for structures and 3×3 for energies, which are extrapolated from a Gaussian smearing of 0.2 eV. Each energy had a search for lower electronic states. rev-vdW-DF2's also tested for a magnet, and the other methods have spin only where it found one. In a bond or a structure the slab's atoms are marked (s) and the layer's (l), and z is from the slab's highest atom under the layer alone. Atoms count as bonded within 1.22 times the sum of their covalent radii plus 0.1 Å, and hollows of different stacking aren't told apart. Wavenumbers are with the slab held still, so by the reduced mass the stretch of a bond to one of its atoms is too low, by up to about half where that atom is much the lighter. The layer is held still too, so the stretch of a heavy atom's bond to one of its light atoms can be several times too low. The layer's copies are spectators, and whatever the equation names is added to them. Every structure has that same count, which stay whole on the slab but are arranged anew, and its energy is taken against the layer alone, as its own search arranged it, which needn't be the lowest way. What is added can squeeze the spectators into the rest of a small cell, which can cost more than on a wide face at this coverage. Only a metal atom that is added, bare or in a complex, may bond to spectators, and not if one of its ligands is their like. Any other bond to one counts as another species, and so as another step. Whether such a layer would form, or last at a process's temperature, isn't tested here.", "the_layer_alone_in_rev-vdW-DF2": {"copies_by_their_bonds": {"H to 3 Rh": 8}}, "known_errors": ["Against 9 binding energies of H, O and small molecules on Ru, Rh and Ir, derived from measurements, the mean absolute error was 0.33 eV (29% of the mean size) in rev-vdW-DF2, 0.49 (43%) in r²SCAN+rVV10, 0.33 (29%) in optB88-vdW and 0.29 (25%) in RPBE. In rev-vdW-DF2, all of them were too strong. RPBE's error is mostly that of NH₃ and two alkanes, which it binds too weakly or not at all. In rev-vdW-DF2, 7 differences between them of over 0.2 eV (0.61 on average) were 25% off, and 100% had the right sign. So rev-vdW-DF2 missed our pass mark (0.2 eV and 25%, with differences under 50% off and 85% right in sign). Trends between faces are barely tested. No measured case had a halogen, a precursor or a large ligand, or was on Mo or a compound.", "In all 26 whole reactions that were checked against tabulated enthalpies (of metal halides, carbonyls and RuO₄), all four methods put the way from the gaseous precursor to the film too far uphill, by a mean 1.6 to 1.9 eV a molecule (47% to 57% of the mean size). Their spread doesn't show this error, and how it's shared among the steps is unknown.", "That check is of clean faces. Among spectators only two values were checked, water's binding among O on Ru and CO's barrier to burning among O on Rh (with 0.44 of a layer, against the measured 0.5), and the mean absolute error was 0.18 eV (20% of the mean size) in rev-vdW-DF2, 0.33 (37%) in r²SCAN+rVV10, 0.18 (21%) in optB88-vdW and 0.27 (30%) in RPBE. These are too few for a pass.", "A lower arrangement may exist. A fragment that is no step's reactant has seldom had such a start.", "Of 161 random states and tops on covered faces, a search twice as long from another seed found one lower by over 0.1 eV for 29 (18%), by 1.12 eV at most, and only a higher one for 25. It found one for 1 of the 2 that had none.", "In 14 random cases with no spin in the narrower cells, VASP's r²SCAN+rVV10 gave the saddles' heights over their two ends within 0.008 eV of this program's on average (1.0% of their mean size), and 0.04 eV at worst."], "search": "The learned potential PET-MAD relaxed 56 starts, and then 32 changes to the lowest. The starts brought the free molecule down onto the layer or into a hole in it, or took its poses from the clean face, so a lower form may lie behind a barrier. Some were set aside, as it broke up (4 starts). Another learned potential relaxed the lowest again. DFT relaxed 4 of the proposed structures.", "reaction": "RhCp(CO)2(g) → RhCp(CO)2*", "its_energy_eV": {"covered": {"rev-vdW-DF2": -3.13, "r²SCAN+rVV10": -3.62, "optB88-vdW": -3.13, "RPBE": -1.32, "range": "2.30 eV, 82% of their mean size (0.49 eV without RPBE)", "signs": "agree"}, "clean": {"rev-vdW-DF2": -3.17, "r²SCAN+rVV10": -3.64, "optB88-vdW": -3.18, "RPBE": -1.42}}, "rise_from_the_clean_face_eV": {"rev-vdW-DF2": 0.05, "r²SCAN+rVV10": 0.02, "optB88-vdW": 0.05, "RPBE": 0.09, "range": "0.07 eV, of values near zero (0.03 eV without RPBE)", "signs": "too near zero to tell"}, "entrance": "PET-MAD pressed the molecule through the layer onto the slab and lifted it off in several ways, and DFT relaxed only the highest point of the lowest one or two, with the height of its centre held and springs that keep its bonds from stretching far, which can raise it. A point whose layer then moved by over 0.8 Å is passed over, so the easiest way in may be lower. It lay 3.2 Å from the slab, and at -0.59 eV against the free molecule in rev-vdW-DF2. So no clear barrier over the gas was seen, but the potential may hide one further in.", "in_rev-vdW-DF2": {"bonded": "Rh to 3 Rh; C to 1 Rh (×2)", "bonded_on_the_clean_face": "Rh to 3 Rh; C to 1 Rh (×2)", "bonds_to_the_slab_Å": {"Rh1–Rh(s)": [2.63, 2.73, 2.73], "C12–Rh(s)": [1.93], "C14–Rh(s)": [1.93]}, "own_bonds_Å": {"Rh1–C2": 2.25, "Rh1–C4": 2.31, "C2–C4": 1.43, "Rh1–C6": 2.3, "C4–C6": 1.43, "Rh1–C8": 2.25, "C6–C8": 1.44, "Rh1–C10": 2.25, "C2–C10": 1.43, "C8–C10": 1.43, "Rh1–C12": 2.09, "C12–O13": 1.18, "Rh1–C14": 2.08, "C14–O15": 1.18}, "bader_charge_e": -0.05, "bader_charges_e": {"Rh1": 0.42, "C2": -0.08, "C4": -0.08, "C6": -0.08, "C8": -0.07, "C10": -0.07, "C12": 0.83, "O13": -1.1, "C14": 0.83, "O15": -1.1}, "work_function_eV": {"the_layer_alone": 5.48, "with_it": 4.83}, "wavenumbers_cm-1": "41 51 57 62 82 100 119 134 217 225 264 272 310 328 364 400 443 463 507 545 557 782 798 801 808 837 897 905 990 997 1037 1041 1104 1246 1320 1327 1398 1411 1789 1804 3122 3130 3143 3147 3163", "to_the_nearest_spectators_Å": ["H5–H(l) 2.75", "H5–H(l) 2.80", "H7–H(l) 3.21"], "structure_Å": "Rh1 0.00 0.00 2.23; C2 -0.14 1.43 3.96; H3 0.59 2.22 4.09; C4 -1.38 1.55 3.25; H5 -1.75 2.44 2.75; C6 -2.03 0.28 3.28; H7 -2.98 0.03 2.82; C8 -1.20 -0.62 4.03; H9 -1.41 -1.67 4.23; C10 -0.04 0.10 4.48; H11 0.78 -0.31 5.06; C12 2.01 0.54 2.03; O13 2.84 0.68 2.86; C14 0.56 -2.00 2.02; O15 0.87 -2.79 2.84; Rh(s) -1.11 0.64 -0.07; Rh(s) 0.24 -1.73 0.13; Rh(s) 1.63 0.67 0.14; H(l) -3.80 2.16 0.95; H(l) -2.43 4.49 0.97; H(l) -3.78 -2.46 0.96"}, "doubts": ["Some of these results are doubtful; see the notes after them."], "notes_on_the_results": {"doubts": ["On PET-MAD 7 of 64 starts of RhCp(CO)2* on the clean face broke up, so it may split as it lands. Its state is only the lowest that stayed whole."]}, "run_times": ["a search for a fragment's layers with the learned potential PET-MAD (137 atoms): 1,607 s on 16 vCPUs (AMD EPYC).", "anneals by molecular dynamics, and relaxations with a learned potential, and not DFT (108 atoms): 67 s on one shared H100.", "relaxations with a learned potential, and not DFT, 2 runs (108 to 123 atoms): 1 to 3 s each on one shared H100.", "rev-vdW-DF2 relaxation of a slab in our DFT code, 8 runs (108 to 123 atoms): 54 to 849 s each on 16 vCPUs (AMD EPYC, Intel Xeon).", "rev-vdW-DF2 single point on a slab in our DFT code, with a search for lower electronic states, 7 runs (108 to 123 atoms): 47 to 924 s each on 16 vCPUs (AMD EPYC).", "a search for a fragment's poses with the learned potential PET-MAD (115 atoms): 945 s on 16 vCPUs (AMD EPYC).", "a search for a fragment's poses among spectators with the learned potential PET-MAD, 2 runs (123 atoms): 1,015 to 1,329 s each on 16 vCPUs (AMD EPYC).", "r²SCAN+rVV10 single point on a slab in our DFT code, with a search for lower electronic states, 4 runs (108 to 123 atoms): 271 to 372 s each on 16 vCPUs (AMD EPYC).", "optB88-vdW single point on a slab in our DFT code, with a search for lower electronic states, 4 runs (108 to 123 atoms): 90 to 115 s each on 16 vCPUs (AMD EPYC).", "RPBE single point on a slab in our DFT code, with a search for lower electronic states, 4 runs (108 to 123 atoms): 66 to 100 s each on 16 vCPUs (AMD EPYC).", "rev-vdW-DF2 force constants of an adsorbate by finite differences in our DFT code, 3 runs (123 atoms): 979 to 1,294 s each on 16 vCPUs (AMD EPYC).", "rev-vdW-DF2 relaxation with a molecule's height held in our DFT code, with the learned potential PET-MAD choosing the steps, 2 runs (123 atoms): 812 to 935 s each on 16 vCPUs (AMD EPYC)."]}